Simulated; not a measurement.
{"formula": "TlVO3", "space_group": "Pbcm", "property": "orbital make-up of the electronic states", "method": {"name": "r²SCAN, with Löwdin's projections of the states", "program": "our DFT code", "known_error": "In our tests on 61 crystals, our DFT code and VASP agreed within 0.05 eV on a centre and 1 point on a share nine times in ten, but another choice of orbitals often changes a share by 10 to 60% of itself, and typically moves a centre by 0.1 eV, or by 0.3 for an early metal's d and 0.7 for a metal's p."}, "notes": ["Our DFT code projects the states on free atoms' orbitals, made orthogonal by Löwdin's method, and our own script averages over energy, so counts and shares are approximate.", "A shell's centre is the mean energy of the middle 80% of its filled states, over all its element's atoms, and its marks are the means around their 10% and 90% points. Its count includes its share of the bonds, so a formally empty shell has one too.", "What a shell has below the lowest energy that is counted, as in the 2s bands of N, O and F, is left out, so its count can be short.", "Energies are from the valence-band top, and states are counted down to −12 eV, or −17 for Tl 6s. A shell may have gaps between its marks, so its centre is a mean and needn't be a level. Weight in a distant band can pull a mark far out, and the centre too.", "The shares of the highest filled and the lowest empty state are means over any states that are degenerate with them. Those within 0.3 eV can differ, since a flatter band nearby can outweigh that state.", "The rest of the states lies in shells that aren't named, such as most elements' outer s, or in no orbital, as between the atoms. Most metals' empty p shells aren't projected on, so their neighbours' counts and shares take in part of that weight.", "These states are calculated without spin–orbit coupling, which would split Tl 6p.", "The remaining notes are on the crystal's structure and ground state.", "In our tests on thirteen oxides of pentavalent V, the gap in r²SCAN was from 13% narrower than the measured one to 30% wider, and more often wider."], "structure": {"cell": {"a": 5.226, "b": 11.092, "c": 5.749}, "sites": [["Tl", "4d", 0.0662, 0.0968, 0.25], ["V", "4d", 0.4658, 0.8342, 0.25], ["O", "4c", 0.4255, 0.25, 0], ["O", "4d", 0.1507, 0.8445, 0.25], ["O", "4d", 0.4116, 0.4697, 0.25]], "relaxed_in": "r²SCAN", "starting_structure": "a calculated one from the Materials Project"}, "values": {"filled_shells": {"Tl 6s": {"electrons_per_atom": 1.9, "centre_eV": -2.26, "lower_mark_eV": -4.7, "upper_mark_eV": -0.2}, "Tl 6p": {"electrons_per_atom": 0.5, "centre_eV": -2.87, "lower_mark_eV": -4.3, "upper_mark_eV": -1.0}, "V 3d": {"electrons_per_atom": 3.0, "centre_eV": -3.11, "lower_mark_eV": -4.4, "upper_mark_eV": -1.4}, "O 2p": {"electrons_per_atom": 4.7, "centre_eV": -2.19, "lower_mark_eV": -4.2, "upper_mark_eV": -0.6}}, "shares_within_0.3_eV_of_the_valence_band_top_percent": {"O 2p": 64, "Tl 6s": 29, "V 3d": 5, "Tl 6p": 1, "the rest": 2}, "shares_within_0.3_eV_of_the_conduction_band_bottom_percent": {"V 3d": 72, "O 2p": 22, "Tl 6p": 3, "the rest": 2}, "shares_of_the_highest_filled_state_percent": {"O 2p": 64, "Tl 6s": 30, "V 3d": 3, "the rest": 2}, "shares_of_the_lowest_empty_state_percent": {"V 3d": 74, "O 2p": 17, "Tl 6p": 6, "Tl 6s": 1, "the rest": 2}}, "ground_state": {"method": "r²SCAN", "program": "our DFT code", "energy_above_hull_meV_per_atom": 2, "magnetic_order": "none"}, "run_times": {"this_property": ["Our DFT code, r²SCAN single point with density of states (20 atoms, 75 k-points, 550-point k-mesh for the density of states): 25 s on 16 vCPUs (AMD EPYC)."]}}